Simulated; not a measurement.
{"formula": "Y2MnCo3Ge4", "space_group": "P-4m2", "property": "Bader charges", "method": {"name": "r²SCAN, with Bader's analysis of the density", "program": "our DFT code", "known_error": "In our tests on over 100 crystals, our DFT code's and VASP's mean charges of an element differed by 0.01 e in the median, and by about 0.3 e at most, in perchlorates, where our DFT code's match a calculation with all the electrons."}, "notes": ["Sites are numbered by element in the order of the structure's list, and are given only where an element's atoms differ by 0.05 e or more.", "A Bader charge is not an oxidation state: in a salt it's usually smaller, and in an alloy it also counts how the atoms share the space.", "Our own script averages the atoms' charges, and gives any maximum of the density on a bond between two like atoms of a non-metal or metalloid to those atoms.", "Electrons between the atoms, as in an electride, count as an atom's unless the density has a maximum there.", "The remaining notes are on the crystal's structure and ground state.", "r²SCAN puts the magnetic metals Cr, Fe and Co too low in energy beside many of their compounds, so one that has been made can seem unstable, most of all where that element is among its competing phases.", "r²SCAN can give a metal moments that are too large, or that the real one lacks, and can choose the wrong order."], "values": {"mean_charges_e": {"Y": 1.73, "Mn": 0.46, "Co": -0.46, "Ge": -0.63}, "charges_of_unlike_sites_e": {"Co1": -0.16, "Co2": -0.61, "Ge1": -0.26, "Ge2": -0.25, "Ge3": -1.01}, "mean_basin_volumes_Å3": {"Y": 15.0, "Mn": 13.9, "Co": 14.8, "Ge": 18.8}}, "structure": {"cell": {"a": 4.021, "c": 10.103}, "sites": [["Y", "2g", 0, 0.5, 0.2648], ["Mn", "1a", 0, 0, 0], ["Co", "1b", 0.5, 0.5, 0], ["Co", "2g", 0, 0.5, 0.6197], ["Ge", "1c", 0.5, 0.5, 0.5], ["Ge", "1d", 0, 0, 0.5], ["Ge", "2g", 0, 0.5, 0.8483]], "relaxed_in": "r²SCAN", "starting_structure": "a calculated one from the Alexandria database"}, "ground_state": {"method": "r²SCAN", "program": "our DFT code", "energy_above_hull_meV_per_atom": 58, "magnetic_order": "antiferromagnetic"}, "run_times": {"this_property": ["Our DFT code, r²SCAN single point with Bader charges (20 atoms, 288 k-points, spin-polarised): 81 s on 16 vCPUs (AMD EPYC)."]}}